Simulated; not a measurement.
{"formula": "Ag3TaSe4", "space_group": "P-43m", "property": "electric field gradients and quadrupole couplings", "method": {"name": "r²SCAN+rVV10", "program": "dft", "known_error": "In our tests on 74 crystals, 83 quadrupole couplings of various elements lay typically 10% from the measured ones, and within 25% four times in five, though small ones can be far off."}, "notes": ["The gradients are for atoms at rest. Vzz is the tensor's principal value of largest size.", "Spin–orbit coupling is left out, which can move the gradients at and beside Ta. In our tests it moved some heavy elements' by next to nothing, and Bi's in Bi₂Se₃ by over half.", "The remaining notes are on the crystal's structure and ground state.", "r²SCAN+rVV10 puts Cu's and Ag's filled d levels too high, so such a compound's gap is typically 0.6 to 1.1 eV too narrow, and can close."], "structure": {"cell": {"a": 6.152}, "sites": [["Ag", "3c", 0, 0.5, 0.5], ["Ta", "1b", 0.5, 0.5, 0.5], ["Se", "4e", 0.2679, 0.2679, 0.2679]], "relaxed_in": "r²SCAN+rVV10", "starting_structure": "a calculated one, made by putting other elements into a structure from the Materials Project or the Crystallography Open Database and relaxing it with the learned potential PET-OMat"}, "values": {"sites": {"Ag": {"Vzz_1e21_V_per_m2": -4.31, "asymmetry": 0.0, "Vzz_axis": "along ⟨100⟩"}, "Ta": {"Vzz_1e21_V_per_m2": 0.0}, "Se": {"Vzz_1e21_V_per_m2": -4.55, "asymmetry": 0.0}}}, "ground_state": {"method": "r²SCAN+rVV10", "program": "dft", "energy_above_hull_meV_per_atom": 11, "magnetic_order": "none"}, "notes_on_the_results": {"notes": ["Among the atoms of Ag, Vzz lies along 3 different directions.", "By Löwdin's projections, Ag's d orbitals hold 9.83 electrons, and dxy + dx²−y² − (dxz + dyz)/2 − dz² is +0.03, with z along the axis of Vzz. These counts move charge from anions to cations, so they compare only between sites with like neighbours, and to about 0.03 electron. A positive imbalance makes Vzz more positive, but uneven p orbitals, which aren't counted, often outweigh it."]}, "run_times": {"this_property": ["r²SCAN+rVV10 single point with electric field gradients (8 atoms, 256 k-points): 16 s on 4 vCPUs (AMD EPYC).", "r²SCAN+rVV10 single point (8 atoms, 256 k-points): 18 s on 4 vCPUs (AMD EPYC).", "Together these used 2.3 vCPU-minutes."]}}